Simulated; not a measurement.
{"material": "amorphous Al₀.₆Si₀.₄O₁.₀₃N₀.₄₄ on InP", "family": "amorphous insulators on silicon, germanium and other cubic channels", "design": {"channel": "InP", "host": "Al", "guest": "Si", "share": 0.4, "nitrogen": 0.3}, "what": "one periodic stack of amorphous Al₀.₆Si₀.₄O₁.₀₃N₀.₄₄ and InP(001), with two interfaces", "formula": "Al42In48N34O80P40Si28", "method": "A stack is periodic, with two abrupt interfaces on InP(001), and has no native oxide, interlayer, hydrogen or fixed charge. Both of the channel's faces end in In. The insulator has just enough extra anions to take the electrons of the faces' cut bonds. The insulator was melted and quenched between the faces by the learned potential PET-MAD, with every mass set to 25 u, under restraints that keep the channel whole, its back bonds free of anions, the anions apart and the film unpolarised. Then r²SCAN relaxed it for up to about eight steps at one k-point, with the channel's inner planes held, and lined up the two sides by the potentials at their atoms. The insulator's edges are medians over 6 cells of the glass alone, which PET-MAD quenched and r²SCAN relaxed. They are from PBE0 with 1/ε∞ of exact exchange, in one snapshot of PET-MAD's zero-point and 300 K vibrations. The channel's edges are HSE06's at r²SCAN's lattice, with the valence edge raised as spin–orbit coupling raises r²SCAN's. The code is our DFT code, but for the channel's lattice and spin–orbit shift and the glass's ε∞, which are VASP's.", "check_against_measurements": {"summary": "This method failed its check, against internal photoemission from one group on 12 channels and photoemission from seven groups on silicon. Between channels, a change in the insulator's conduction edge over the channel's valence edge was 0.68 eV off (root mean square), where 0.5 was allowed and predicting no change gives 0.70. A change of insulator was 0.69 eV off for electrons, against 0.64, and 0.87 for holes, against 0.92. Without silica, both were about twice as far off as predicting no change. Against internal photoemission, the conduction edges of insulators other than silica lay 0.5 eV too low on silicon, on average, and 0.5 eV too high on germanium. Barriers for holes were 0.7 eV too high on average, and Al₂O₃'s and HfO₂'s on silicon 0.9 to 2.3 eV too high. Nine of the alloy channels weren't compared, SiGe among them. The channel's gap, which the barrier for electrons subtracts, is unchecked, as are the density, the permittivity and the bonds.", "properties": {}}, "caveats": ["The potential feels no long-range field, and it sets where the ions near the interface end up, and so the interface's dipole. Melting eight pairs again in r²SCAN moved their mean barriers by up to 0.7 eV, and the standard errors leave that out.", "A stack has a gap if r²SCAN gives it over 0.3 eV at its one k-point. The others are averaged in, and the mean is unsound if they are the majority.", "By our own rule, a cell is partly crystallised if its cations' strongest Bragg peak is over half a perfect crystal's. Glassy ones have 0.15 to 0.4 of it, and some lie between.", "The hybrid's gaps of these glasses can miss those of real films by about 2 eV either way. Silica's is 9.9 eV against a measured 8.9 (Afanas'ev and Stesmans, 2000)."], "against_photoemission": "This very pair wasn't compared. In the check's Al₂O₃ on InP, the insulator's conduction edge over the channel's valence edge is within 0.1 eV of one group's measured value, and the barrier for holes is 1.08 eV above what follows from that group's gap of the insulator. Nitrogen moves the valence edge, and this design may miss by another amount.", "this_stack": {"electron_barrier_ev": 2.891, "hole_barrier_ev": 2.078, "r2scan_gap_at_one_k_point_ev": 1.1}, "mean_of_all_stacks": {"electron_barrier_ev": 3.11, "hole_barrier_ev": 1.859, "percent_with_a_gap": 80.0}, "partly_crystallised": false, "strongest_bragg_peak_of_the_cations": 0.16, "mean_atom_of_the_channel_faces": {"bonds_to_insulator_anions": 2.375, "bonds_to_insulator_cations": 0.438, "bonds_along_the_face": 0.0, "share_with_under_four_bonds": 0.062}, "largest_force_left_ev_angstrom": 0.099, "quench_ps": 14.4, "structure_from_learned_potential": {"lattice_angstrom": [[11.81, 0.0, 0.0], [0.0, 11.81, 0.0], [0.0, 0.0, 33.31]], "sites_fractional": [["In", 0.0264, 0.0012, 0.4437], ["In", 0.2407, 0.23, 0.4474], ["In", 0.9714, 0.5029, 0.4328], ["In", 0.2863, 0.7714, 0.4419], ["In", 0.53, 0.0597, 0.4373], ["In", 0.7917, 0.2655, 0.4419], ["In", 0.5054, 0.4696, 0.4521], ["In", 0.7509, 0.7938, 0.45], ["P", 0.1333, 0.3836, 0.4007], ["P", 0.3761, 0.1435, 0.3913], ["P", 0.1365, 0.8663, 0.3982], ["P", 0.3954, 0.6159, 0.4064], ["P", 0.6362, 0.3743, 0.4015], ["P", 0.899, 0.1252, 0.3984], ["P", 0.6314, 0.8978, 0.3984], ["P", 0.858, 0.6513, 0.4001], ["In", 0.0125, 0.2586, 0.3543], ["In", 0.2542, 0.0027, 0.3539], ["In", 0.0011, 0.7522, 0.3546], ["In", 0.2578, 0.504, 0.3563], ["In", 0.5095, 0.2617, 0.352], ["In", 0.7631, 0.0097, 0.3541], ["In", 0.5095, 0.7567, 0.3568], ["In", 0.7509, 0.5075, 0.3552], ["P", 0.125, 0.125, 0.3102], ["P", 0.375, 0.375, 0.3102], ["P", 0.125, 0.625, 0.3102], ["P", 0.375, 0.875, 0.3102], ["P", 0.625, 0.125, 0.3102], ["P", 0.875, 0.375, 0.3102], ["P", 0.625, 0.625, 0.3102], ["P", 0.875, 0.875, 0.3102], ["In", 0.0, 0.0, 0.2659], ["In", 0.25, 0.25, 0.2659], ["In", 0.0, 0.5, 0.2659], ["In", 0.25, 0.75, 0.2659], ["In", 0.5, 0.0, 0.2659], ["In", 0.75, 0.25, 0.2659], ["In", 0.5, 0.5, 0.2659], ["In", 0.75, 0.75, 0.2659], ["P", 0.125, 0.375, 0.2216], ["P", 0.375, 0.125, 0.2216], ["P", 0.125, 0.875, 0.2216], ["P", 0.375, 0.625, 0.2216], ["P", 0.625, 0.375, 0.2216], ["P", 0.875, 0.125, 0.2216], ["P", 0.625, 0.875, 0.2216], ["P", 0.875, 0.625, 0.2216], ["In", 0.0, 0.25, 0.1773], ["In", 0.25, 0.0, 0.1773], ["In", 0.0, 0.75, 0.1773], ["In", 0.25, 0.5, 0.1773], ["In", 0.5, 0.25, 0.1773], ["In", 0.75, 0.0, 0.1773], ["In", 0.5, 0.75, 0.1773], ["In", 0.75, 0.5, 0.1773], ["P", 0.125, 0.125, 0.133], ["P", 0.375, 0.375, 0.133], ["P", 0.125, 0.625, 0.133], ["P", 0.375, 0.875, 0.133], ["P", 0.625, 0.125, 0.133], ["P", 0.875, 0.375, 0.133], ["P", 0.625, 0.625, 0.133], ["P", 0.875, 0.875, 0.133], ["In", 0.9976, 0.0057, 0.0882], ["In", 0.243, 0.2634, 0.0885], ["In", 0.997, 0.502, 0.0878], ["In", 0.2482, 0.7508, 0.0907], ["In", 0.5013, 0.0013, 0.0891], ["In", 0.7436, 0.2592, 0.0855], ["In", 0.5073, 0.4924, 0.0882], ["In", 0.7379, 0.7584, 0.0876], ["P", 0.1381, 0.404, 0.0403], ["P", 0.3901, 0.1471, 0.0504], ["P", 0.1401, 0.8854, 0.0447], ["P", 0.3597, 0.6082, 0.0499], ["P", 0.6174, 0.3753, 0.0369], ["P", 0.8687, 0.1276, 0.043], ["P", 0.6147, 0.8835, 0.0381], ["P", 0.858, 0.6231, 0.0451], ["In", 0.0178, 0.252, 0.0128], ["In", 0.2631, 0.0339, 0.0073], ["In", 0.9824, 0.7725, 0.0157], ["In", 0.2929, 0.514, 0.9831], ["In", 0.487, 0.2266, 0.9856], ["In", 0.7427, 0.0196, 0.9894], ["In", 0.4714, 0.7417, 0.0092], ["In", 0.7185, 0.5264, 0.9936], ["Si", 0.8624, 0.4006, 0.9197], ["N", 0.9664, 0.6204, 0.8832], ["Al", 0.6268, 0.5847, 0.6799], ["Si", 0.1178, 0.4254, 0.5778], ["N", 0.8932, 0.4178, 0.8695], ["O", 0.3487, 0.6744, 0.7193], ["Si", 0.4991, 0.6415, 0.9326], ["N", 0.822, 0.1432, 0.7684], ["O", 0.5918, 0.975, 0.6535], ["Al", 0.503, 0.667, 0.7505], ["O", 0.1649, 0.0387, 0.7024], ["Si", 0.5259, 0.1428, 0.5843], ["O", 0.4529, 0.2832, 0.7439], ["N", 0.4221, 0.5861, 0.569], ["N", 0.6102, 0.7691, 0.5979], ["O", 0.1106, 0.2613, 0.4922], ["Al", 0.1429, 0.8828, 0.7047], ["N", 0.0166, 0.3565, 0.5541], ["N", 0.398, 0.1522, 0.4828], ["O", 0.6568, 0.3609, 0.7584], ["O", 0.5714, 0.4234, 0.5947], ["Al", 0.1064, 0.6453, 0.5225], ["O", 0.5886, 0.1811, 0.6242], ["Al", 0.2395, 0.3638, 0.6624], ["O", 0.7058, 0.6135, 0.8527], ["Si", 0.3556, 0.7102, 0.8256], ["O", 0.1686, 0.3022, 0.9233], ["Al", 0.5358, 0.8986, 0.6151], ["O", 0.9749, 0.7054, 0.9572], ["O", 0.0061, 0.1852, 0.7155], ["Al", 0.0205, 0.7671, 0.8699], ["O", 0.7587, 0.9396, 0.928], ["Al", 0.4776, 0.6849, 0.6088], ["O", 0.1178, 0.323, 0.7719], ["Si", 0.089, 0.2895, 0.7272], ["Si", 0.8539, 0.8778, 0.6904], ["O", 0.5355, 0.9595, 0.9217], ["N", 0.2314, 0.8627, 0.7538], ["Si", 0.2763, 0.2569, 0.5858], ["O", 0.5786, 0.4195, 0.6876], ["N", 0.4009, 0.2011, 0.5693], ["Al", 0.3168, 0.0535, 0.5742], ["Al", 0.2949, 0.5286, 0.5905], ["Si", 0.9921, 0.5053, 0.8525], ["N", 0.7224, 0.5785, 0.6315], ["O", 0.2117, 0.0494, 0.4576], ["Si", 0.923, 0.0996, 0.8002], ["Al", 0.8077, 0.9625, 0.8759], ["O", 0.479, 0.5109, 0.7492], ["O", 0.6579, 0.9178, 0.8618], ["O", 0.7978, 0.0029, 0.5341], ["Al", 0.2719, 0.125, 0.6775], ["O", 0.7168, 0.1394, 0.6884], ["O", 0.3197, 0.9125, 0.9119], ["Si", 0.0571, 0.83, 0.5787], ["Al", 0.9324, 0.9238, 0.5189], ["O", 0.9157, 0.8592, 0.889], ["O", 0.6781, 0.146, 0.4668], ["O", 0.5982, 0.1728, 0.5429], ["N", 0.1917, 0.9785, 0.8404], ["O", 0.9658, 0.4441, 0.949], ["Al", 0.7077, 0.242, 0.7825], ["Al", 0.198, 0.1638, 0.939], ["O", 0.3345, 0.4025, 0.885], ["N", 0.1476, 0.7939, 0.8985], ["N", 0.4015, 0.9022, 0.465], ["O", 0.4849, 0.6593, 0.8127], ["N", 0.1324, 0.0536, 0.9089], ["O", 0.8762, 0.8883, 0.9874], ["O", 0.288, 0.0102, 0.6261], ["Al", 0.4587, 0.3955, 0.913], ["Al", 0.8638, 0.0437, 0.5807], ["N", 0.1324, 0.5706, 0.5726], ["Al", 0.116, 0.2968, 0.8223], ["Si", 0.6772, 0.2164, 0.9229], ["O", 0.732, 0.2656, 0.8318], ["O", 0.2691, 0.2285, 0.6345], ["O", 0.1904, 0.1564, 0.5663], ["Si", 0.5398, 0.3941, 0.7375], ["N", 0.3859, 0.0516, 0.7787], ["Si", 0.376, 0.9044, 0.7732], ["O", 0.5163, 0.5341, 0.901], ["Al", 0.6804, 0.0731, 0.5125], ["N", 0.2518, 0.6592, 0.7961], ["O", 0.2264, 0.7259, 0.5023], ["O", 0.8014, 0.7203, 0.571], ["O", 0.8925, 0.336, 0.6352], ["O", 0.3434, 0.6685, 0.8708], ["N", 0.0336, 0.0287, 0.775], ["O", 0.0483, 0.7861, 0.8165], ["Si", 0.2729, 0.8697, 0.6254], ["O", 0.5456, 0.735, 0.8992], ["O", 0.0642, 0.5332, 0.4904], ["Si", 0.2457, 0.7132, 0.7489], ["Al", 0.8718, 0.8206, 0.9397], ["Si", 0.4596, 0.1413, 0.7443], ["O", 0.7811, 0.4001, 0.5707], ["N", 0.4867, 0.5982, 0.6541], ["Al", 0.0263, 0.5794, 0.9348], ["Al", 0.3226, 0.0802, 0.8292], ["N", 0.6462, 0.1583, 0.9683], ["O", 0.404, 0.8191, 0.6217], ["Al", 0.4686, 0.2457, 0.5187], ["O", 0.6281, 0.6618, 0.7225], ["Al", 0.6679, 0.7189, 0.547], ["O", 0.4387, 0.8095, 0.5368], ["Al", 0.1229, 0.9123, 0.7967], ["Al", 0.797, 0.611, 0.8922], ["N", 0.3515, 0.1101, 0.9521], ["Al", 0.1061, 0.6391, 0.6233], ["O", 0.2214, 0.1986, 0.8378], ["Si", 0.7508, 0.7247, 0.618], ["O", 0.972, 0.9404, 0.5744], ["Al", 0.1, 0.5462, 0.7073], ["N", 0.8934, 0.3813, 0.4693], ["Al", 0.3414, 0.5859, 0.6765], ["O", 0.0206, 0.0444, 0.5066], ["Si", 0.7032, 0.4914, 0.5913], ["Si", 0.5127, 0.8542, 0.4986], ["O", 0.2044, 0.2628, 0.7009], ["O", 0.8748, 0.0188, 0.8362], ["O", 0.5969, 0.1223, 0.7564], ["Si", 0.1921, 0.9293, 0.8914], ["Al", 0.0192, 0.3853, 0.5004], ["O", 0.8961, 0.8809, 0.4701], ["N", 0.9901, 0.2011, 0.8351], ["O", 0.3676, 0.8484, 0.8195], ["O", 0.2127, 0.8255, 0.6648], ["Al", 0.9857, 0.4225, 0.6565], ["Si", 0.3275, 0.0233, 0.4825], ["O", 0.5733, 0.9781, 0.5013], ["Al", 0.729, 0.0683, 0.7339], ["Al", 0.1064, 0.1062, 0.8584], ["Al", 0.0923, 0.6572, 0.792], ["N", 0.4947, 0.4019, 0.5116], ["Si", 0.4038, 0.019, 0.9167], ["O", 0.7674, 0.5024, 0.9312], ["Si", 0.0321, 0.0515, 0.7242], ["Al", 0.0606, 0.1749, 0.5348], ["O", 0.2567, 0.623, 0.6328], ["O", 0.9299, 0.1706, 0.5681], ["O", 0.643, 0.5627, 0.5504], ["O", 0.2335, 0.488, 0.6948], ["Al", 0.8536, 0.2705, 0.8587], ["N", 0.988, 0.9279, 0.6997], ["O", 0.6745, 0.1147, 0.8867], ["N", 0.11, 0.6731, 0.736], ["O", 0.57, 0.3004, 0.9133], ["N", 0.3723, 0.6759, 0.9537], ["O", 0.7575, 0.7322, 0.9221], ["O", 0.0283, 0.4053, 0.7081], ["O", 0.026, 0.7789, 0.5333], ["O", 0.4031, 0.1103, 0.7007], ["O", 0.4828, 0.0102, 0.583], ["Si", 0.2063, 0.416, 0.9001], ["N", 0.2038, 0.841, 0.5813], ["Al", 0.6492, 0.8391, 0.9105], ["O", 0.1407, 0.1519, 0.988], ["O", 0.0087, 0.5444, 0.8069], ["O", 0.4676, 0.8223, 0.7528], ["Al", 0.5017, 0.4444, 0.6431], ["Si", 0.5744, 0.0258, 0.8767], ["O", 0.0253, 0.5682, 0.661], ["Al", 0.8941, 0.3129, 0.5843], ["N", 0.2534, 0.3859, 0.5683], ["O", 0.5841, 0.6341, 0.972], ["O", 0.3587, 0.4237, 0.6378], ["N", 0.4395, 0.07, 0.8686], ["Al", 0.2574, 0.6897, 0.9126], ["Si", 0.6695, 0.0862, 0.6488], ["O", 0.1199, 0.4238, 0.8578], ["N", 0.8096, 0.7995, 0.654], ["O", 0.2922, 0.9797, 0.5285], ["Si", 0.5152, 0.4931, 0.551], ["Al", 0.2913, 0.8233, 0.5359], ["O", 0.4121, 0.3893, 0.9642], ["N", 0.8126, 0.2663, 0.9163], ["O", 0.1156, 0.3953, 0.6286], ["O", 0.769, 0.0566, 0.6173], ["N", 0.1822, 0.5432, 0.9279], ["O", 0.023, 0.7561, 0.6162], ["Al", 0.5641, 0.6276, 0.8568], ["O", 0.769, 0.9307, 0.7222], ["N", 0.6252, 0.7592, 0.4954]]}, "structure_after_r2scan": {"lattice_angstrom": [[11.81, 0.0, 0.0], [0.0, 11.81, 0.0], [0.0, 0.0, 33.31]], "sites_fractional": [["In", 0.0174, 0.9873, 0.4449], ["In", 0.2323, 0.2162, 0.4488], ["In", 0.9648, 0.4915, 0.4333], ["In", 0.2767, 0.7584, 0.4424], ["In", 0.52, 0.0475, 0.438], ["In", 0.7809, 0.2536, 0.4427], ["In", 0.5011, 0.462, 0.4539], ["In", 0.7413, 0.779, 0.451], ["P", 0.1309, 0.3761, 0.4021], ["P", 0.3701, 0.1373, 0.3918], ["P", 0.1302, 0.8582, 0.3984], ["P", 0.3917, 0.6081, 0.4066], ["P", 0.6297, 0.3667, 0.4021], ["P", 0.8954, 0.1169, 0.3994], ["P", 0.6279, 0.8909, 0.3991], ["P", 0.8534, 0.6423, 0.4006], ["In", 0.0082, 0.2532, 0.3552], ["In", 0.2485, 0.9966, 0.3543], ["In", 0.9952, 0.7459, 0.3546], ["In", 0.2534, 0.4987, 0.3567], ["In", 0.5036, 0.2557, 0.3525], ["In", 0.7589, 0.0049, 0.3547], ["In", 0.5053, 0.7521, 0.3573], ["In", 0.7454, 0.5011, 0.3556], ["P", 0.125, 0.125, 0.3102], ["P", 0.375, 0.375, 0.3102], ["P", 0.125, 0.625, 0.3102], ["P", 0.375, 0.875, 0.3102], ["P", 0.625, 0.125, 0.3102], ["P", 0.875, 0.375, 0.3102], ["P", 0.625, 0.625, 0.3102], ["P", 0.875, 0.875, 0.3102], ["In", 0.0, 0.0, 0.2659], ["In", 0.25, 0.25, 0.2659], ["In", 0.0, 0.5, 0.2659], ["In", 0.25, 0.75, 0.2659], ["In", 0.5, 0.0, 0.2659], ["In", 0.75, 0.25, 0.2659], ["In", 0.5, 0.5, 0.2659], ["In", 0.75, 0.75, 0.2659], ["P", 0.125, 0.375, 0.2216], ["P", 0.375, 0.125, 0.2216], ["P", 0.125, 0.875, 0.2216], ["P", 0.375, 0.625, 0.2216], ["P", 0.625, 0.375, 0.2216], ["P", 0.875, 0.125, 0.2216], ["P", 0.625, 0.875, 0.2216], ["P", 0.875, 0.625, 0.2216], ["In", 0.0, 0.25, 0.1773], ["In", 0.25, 0.0, 0.1773], ["In", 0.0, 0.75, 0.1773], ["In", 0.25, 0.5, 0.1773], ["In", 0.5, 0.25, 0.1773], ["In", 0.75, 0.0, 0.1773], ["In", 0.5, 0.75, 0.1773], ["In", 0.75, 0.5, 0.1773], ["P", 0.125, 0.125, 0.133], ["P", 0.375, 0.375, 0.133], ["P", 0.125, 0.625, 0.133], ["P", 0.375, 0.875, 0.133], ["P", 0.625, 0.125, 0.133], ["P", 0.875, 0.375, 0.133], ["P", 0.625, 0.625, 0.133], ["P", 0.875, 0.875, 0.133], ["In", 0.9948, 0.0093, 0.0865], ["In", 0.2412, 0.2625, 0.0884], ["In", 0.9967, 0.5014, 0.088], ["In", 0.2484, 0.7501, 0.091], ["In", 0.502, 0.9986, 0.0888], ["In", 0.7455, 0.2558, 0.0846], ["In", 0.5089, 0.49, 0.0883], ["In", 0.7383, 0.7559, 0.0876], ["P", 0.1338, 0.3988, 0.0396], ["P", 0.3833, 0.1406, 0.0511], ["P", 0.1336, 0.8783, 0.0448], ["P", 0.3533, 0.5994, 0.0519], ["P", 0.6108, 0.365, 0.0371], ["P", 0.8685, 0.1296, 0.039], ["P", 0.6094, 0.8734, 0.0378], ["P", 0.852, 0.6144, 0.0457], ["In", 0.0082, 0.2637, 0.0025], ["In", 0.2526, 0.0275, 0.0087], ["In", 0.9786, 0.7618, 0.0155], ["In", 0.281, 0.4963, 0.9856], ["In", 0.475, 0.2093, 0.9855], ["In", 0.7372, 0.0059, 0.9903], ["In", 0.4636, 0.7282, 0.0096], ["In", 0.7104, 0.5155, 0.9946], ["Si", 0.8474, 0.3736, 0.9212], ["N", 0.9511, 0.5943, 0.8854], ["Al", 0.6107, 0.5613, 0.6811], ["Si", 0.1029, 0.4055, 0.5781], ["N", 0.8823, 0.3906, 0.8718], ["O", 0.3324, 0.648, 0.7212], ["Si", 0.4836, 0.6208, 0.934], ["N", 0.805, 0.1172, 0.7698], ["O", 0.5797, 0.9526, 0.6546], ["Al", 0.4864, 0.6398, 0.7518], ["O", 0.1499, 0.0146, 0.7037], ["Si", 0.5115, 0.1215, 0.5856], ["O", 0.4348, 0.2567, 0.745], ["N", 0.4062, 0.5668, 0.5701], ["N", 0.5964, 0.7471, 0.599], ["O", 0.0969, 0.2438, 0.4922], ["Al", 0.1289, 0.8589, 0.706], ["N", 0.0016, 0.3374, 0.5541], ["N", 0.3882, 0.1362, 0.4838], ["O", 0.6384, 0.3335, 0.7593], ["O", 0.5539, 0.4021, 0.5954], ["Al", 0.0959, 0.6281, 0.5237], ["O", 0.5709, 0.1598, 0.6262], ["Al", 0.2232, 0.3403, 0.6627], ["O", 0.6909, 0.5905, 0.8549], ["Si", 0.3392, 0.6836, 0.8269], ["O", 0.151, 0.281, 0.9241], ["Al", 0.5232, 0.8772, 0.6161], ["O", 0.9594, 0.6811, 0.9591], ["O", 0.9894, 0.1596, 0.7167], ["Al", 0.006, 0.741, 0.8713], ["O", 0.7451, 0.9175, 0.9286], ["Al", 0.4634, 0.6631, 0.6103], ["O", 0.103, 0.2966, 0.7724], ["Si", 0.0731, 0.264, 0.7277], ["Si", 0.8396, 0.8532, 0.6912], ["O", 0.5198, 0.9368, 0.9234], ["N", 0.2158, 0.8371, 0.7552], ["Si", 0.2627, 0.2371, 0.5862], ["O", 0.5591, 0.3933, 0.6885], ["N", 0.388, 0.1816, 0.5703], ["Al", 0.3013, 0.0325, 0.5756], ["Al", 0.2803, 0.5068, 0.5922], ["Si", 0.9776, 0.48, 0.8543], ["N", 0.7055, 0.5552, 0.6326], ["O", 0.2033, 0.0351, 0.4578], ["Si", 0.9074, 0.0746, 0.8011], ["Al", 0.7924, 0.9349, 0.8762], ["O", 0.4611, 0.484, 0.7507], ["O", 0.6418, 0.8937, 0.8631], ["O", 0.7875, 0.9832, 0.5345], ["Al", 0.2564, 0.0996, 0.6773], ["O", 0.7051, 0.116, 0.6892], ["O", 0.3025, 0.8908, 0.9147], ["Si", 0.0465, 0.8134, 0.5802], ["Al", 0.9228, 0.9057, 0.5198], ["O", 0.8993, 0.8316, 0.8895], ["O", 0.6693, 0.1316, 0.4683], ["O", 0.5863, 0.1523, 0.5446], ["N", 0.176, 0.9533, 0.8419], ["O", 0.952, 0.4108, 0.9528], ["Al", 0.6917, 0.2164, 0.7837], ["Al", 0.1832, 0.1423, 0.9393], ["O", 0.3192, 0.3799, 0.8865], ["N", 0.1314, 0.7706, 0.9004], ["N", 0.3923, 0.8872, 0.4653], ["O", 0.469, 0.6329, 0.8143], ["N", 0.1158, 0.0307, 0.9104], ["O", 0.8689, 0.8724, 0.9871], ["O", 0.2741, 0.9912, 0.6286], ["Al", 0.4434, 0.3751, 0.9143], ["Al", 0.8508, 0.0248, 0.5813], ["N", 0.1173, 0.5509, 0.5737], ["Al", 0.1014, 0.2718, 0.8229], ["Si", 0.6604, 0.1932, 0.9235], ["O", 0.7175, 0.2436, 0.8328], ["O", 0.2554, 0.2072, 0.6349], ["O", 0.1769, 0.136, 0.5669], ["Si", 0.5216, 0.3674, 0.7384], ["N", 0.3694, 0.0249, 0.7797], ["Si", 0.3599, 0.8778, 0.7744], ["O", 0.502, 0.5127, 0.9027], ["Al", 0.6701, 0.0554, 0.5134], ["N", 0.2349, 0.6325, 0.7977], ["O", 0.2142, 0.7108, 0.503], ["O", 0.7872, 0.6957, 0.5721], ["O", 0.877, 0.3143, 0.6352], ["O", 0.3278, 0.6446, 0.8725], ["N", 0.0174, 0.0025, 0.7761], ["O", 0.0333, 0.7598, 0.818], ["Si", 0.261, 0.8501, 0.6273], ["O", 0.5306, 0.7136, 0.9003], ["O", 0.0545, 0.5168, 0.4914], ["Si", 0.2293, 0.6874, 0.7506], ["Al", 0.8573, 0.7987, 0.9409], ["Si", 0.4424, 0.1148, 0.7451], ["O", 0.7636, 0.3777, 0.571], ["N", 0.4706, 0.5752, 0.6554], ["Al", 0.0114, 0.5544, 0.9372], ["Al", 0.3064, 0.0547, 0.8301], ["N", 0.6313, 0.1364, 0.9691], ["O", 0.3909, 0.7987, 0.6228], ["Al", 0.4579, 0.2283, 0.52], ["O", 0.6128, 0.6341, 0.7246], ["Al", 0.6538, 0.6979, 0.5476], ["O", 0.4274, 0.7909, 0.5367], ["Al", 0.1074, 0.8865, 0.7981], ["Al", 0.7826, 0.5894, 0.8942], ["N", 0.3376, 0.0915, 0.9525], ["Al", 0.0908, 0.6175, 0.6244], ["O", 0.2056, 0.1734, 0.8389], ["Si", 0.7357, 0.7003, 0.6189], ["O", 0.9607, 0.9228, 0.5759], ["Al", 0.0843, 0.5214, 0.7082], ["N", 0.8817, 0.372, 0.4694], ["Al", 0.3249, 0.5638, 0.6776], ["O", 0.0111, 0.0263, 0.5077], ["Si", 0.6867, 0.4691, 0.5922], ["Si", 0.5024, 0.8369, 0.499], ["O", 0.1871, 0.2381, 0.7007], ["O", 0.8602, 0.9952, 0.8376], ["O", 0.58, 0.096, 0.7566], ["Si", 0.1759, 0.9058, 0.8932], ["Al", 0.0072, 0.3692, 0.5006], ["O", 0.8886, 0.8638, 0.4708], ["N", 0.9751, 0.1768, 0.8358], ["O", 0.3512, 0.8217, 0.8207], ["O", 0.2016, 0.8037, 0.6664], ["Al", 0.9706, 0.399, 0.657], ["Si", 0.318, 0.0078, 0.4832], ["O", 0.5648, 0.9594, 0.5023], ["Al", 0.7129, 0.0437, 0.7346], ["Al", 0.0904, 0.0812, 0.8593], ["Al", 0.075, 0.6309, 0.793], ["N", 0.482, 0.3843, 0.5123], ["Si", 0.3876, 0.9968, 0.918], ["O", 0.7587, 0.4804, 0.933], ["Si", 0.0176, 0.0264, 0.7255], ["Al", 0.0475, 0.1578, 0.5353], ["O", 0.2407, 0.6021, 0.6342], ["O", 0.9165, 0.1513, 0.5682], ["O", 0.6272, 0.5422, 0.5515], ["O", 0.2181, 0.464, 0.6954], ["Al", 0.8391, 0.2451, 0.8597], ["N", 0.9737, 0.903, 0.7006], ["O", 0.6551, 0.0927, 0.8874], ["N", 0.094, 0.6478, 0.7374], ["O", 0.5533, 0.2788, 0.9149], ["N", 0.3573, 0.6546, 0.955], ["O", 0.7419, 0.7094, 0.9248], ["O", 0.0132, 0.3803, 0.7085], ["O", 0.0153, 0.7618, 0.5348], ["O", 0.3866, 0.0843, 0.7014], ["O", 0.4673, 0.9891, 0.5845], ["Si", 0.1911, 0.3945, 0.9013], ["N", 0.1934, 0.827, 0.5824], ["Al", 0.6336, 0.8172, 0.9126], ["O", 0.129, 0.1425, 0.9887], ["O", 0.9916, 0.519, 0.8086], ["O", 0.4517, 0.7954, 0.7543], ["Al", 0.4842, 0.4211, 0.644], ["Si", 0.5578, 0.0014, 0.8779], ["O", 0.0096, 0.5451, 0.6617], ["Al", 0.8788, 0.2927, 0.5842], ["N", 0.2382, 0.3657, 0.5685], ["O", 0.5709, 0.6167, 0.9729], ["O", 0.3409, 0.4034, 0.6376], ["N", 0.4229, 0.0438, 0.8696], ["Al", 0.2419, 0.667, 0.914], ["Si", 0.6552, 0.0653, 0.6495], ["O", 0.1061, 0.4004, 0.8587], ["N", 0.7958, 0.7733, 0.6551], ["O", 0.2817, 0.9622, 0.5288], ["Si", 0.499, 0.4739, 0.5521], ["Al", 0.2805, 0.8063, 0.5367], ["O", 0.3984, 0.372, 0.9656], ["N", 0.7961, 0.241, 0.9173], ["O", 0.1001, 0.3728, 0.6288], ["O", 0.7517, 0.0388, 0.6165], ["N", 0.1663, 0.5201, 0.9294], ["O", 0.014, 0.7387, 0.6176], ["Al", 0.5491, 0.6053, 0.8584], ["O", 0.7538, 0.9063, 0.7226], ["N", 0.6134, 0.7398, 0.4955]]}, "definitions": "The barrier for holes is the channel's valence edge less the insulator's, and that for electrons is the insulator's conduction edge less the channel's. By our own rule, the glass's valence edge passes over one filled level for every 20 anions, which in oxides usually puts it 0.2 to 0.7 eV under the highest, and with nitrogen can put it further. Its conduction edge passes over up to as many empty levels that are spread over fewer than ten atoms.", "run_times": ["r²SCAN and HSE06 on the channel's crystal in our DFT code (8 atoms): 28 s on 16 vCPUs (AMD EPYC).", "melt, quench and vibrations of the glass with PET-MAD, 6 runs (124 atoms): 3,126 to 3,215 s each on 4 vCPUs (AMD EPYC).", "r²SCAN relaxation of the glass in our DFT code, 6 runs (124 atoms): 217 to 723 s each on 16 vCPUs (AMD EPYC).", "levels of the glass in our DFT code, once with HSE06 and twice with dielectric-dependent PBE0, 6 runs (124 atoms): 172 to 326 s each on 16 vCPUs (AMD EPYC, Intel Xeon).", "melt and quench of the insulator on the channel with PET-MAD, 10 runs (272 atoms): 812 to 1,761 s each on 16 vCPUs (AMD EPYC, Intel Xeon).", "r²SCAN relaxation of the stack in our DFT code, 10 runs (272 atoms): 129 to 688 s each on 16 vCPUs (AMD EPYC, Intel Xeon)."]}